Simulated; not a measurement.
{"what": "The passage of one Au atom through graphene with a divacancy whose 4 rim atoms are replaced by N and O in turn.", "series": ["Metals through graphene with a divacancy whose 4 rim atoms are replaced by N and O in turn (the metal changes)", "Au through openings in graphene (the opening changes)"], "method": "Plane-wave PAW DFT in our DFT code, with a smooth cutoff about 540 eV, Gaussian smearing of 0.05 eV, a dipole correction and a search for lower electronic states at each minimum and top. Structures, and every value that names no other method, are from r²SCAN+rVV10 on a shifted 2×2 k-mesh, at its own lattice constant. The values of HSE06+rVV10, rev-vdW-DF2, RPBE are single points at those structures, and not their own minima or saddles. HSE06's rVV10 has our DFT code's own fitted damping. RPBE has no dispersion. Each value under energies includes the change that r²SCAN+rVV10 gave on a shifted 4×4 k-mesh. The periodic cell is neutral, with one guest, and the sheet free-standing, with no substrate, metal film or field. Energies are static, with no zero-point or thermal terms, and with collinear spin and no spin–orbit coupling.", "search": "The learned potential PET-MAD-S 1.6 proposed the structures: it dropped the atom on up to ten spots of each face (or of one, where they're alike) and put it at 16 random places in the sheet, all within 2.5 Å of the defect's middle, and relaxed 14 ways through, of which 1 had its minima relaxed in DFT. The minima and tops given here were then relaxed in r²SCAN+rVV10, with every atom free and the cell fixed, the tops by a climbing elastic band. The atom was also dropped into the widest channel in r²SCAN+rVV10 itself. The path is the lowest over all those hops, which may be joined through copies by symmetry. Hops that looked far lower than the highest weren't climbed. No path was tried on which the atom stays behind in place of one of the sheet's, so a lower route may exist. The landings and the path were chosen on the coarser k-mesh. In choosing the deepest minimum, two more within 0.15 eV of the lowest were also compared on the finer one.", "lab_check": "The barriers are unchecked, as we found no measured one for a metal's passage through a known opening. Against related measurements, mostly on supported sheets or bulk crystals, r²SCAN+rVV10 missed two of our marks. Taking a top under the free atom's energy plus 0.3 eV as passable, it gave 4 of 5 reported outcomes (3 of them inferred with DFT's help), but not the only one that was blocked, Au at bilayer silica. For K on graphene it gave a binding 46% (0.46 eV) stronger, and a height just over 7% lower, than those on graphite, against marks of 25% and 7%. It met our marks on 6 bond lengths in graphene's holes (1.2% off on average; 4 are EXAFS fits of N-doped carbon powders) and on adatoms' sites and magnetism (5 of 6 right, but not Co's site).", "known_errors": "The search can miss a lower path or minimum. A second one, with other random starts and twice the effort, moved 5 of 58 random cases' barriers by over 0.1 eV: one down by 0.4 eV (53%), and four up by 8 to 14%. Another learned potential led DFT to a barrier over 0.1 eV lower in 2 of 27 (by 4 to 5%), and to such a deeper minimum in 1 of 28 (by 7% of its binding). Cells about twice as large moved 10 barriers by 0.05 eV on average (1.5% of their mean, but 45% of the smallest), and their binding energies by up to 7%, though the cases that depend most on the k-mesh weren't among them. In 4 cases VASP, on the same structures, differed by up to 0.02 eV in the barrier (at most 8%) and up to 0.13 eV in the binding energy (29% of that one).", "definitions": "A minimum counts if the guest has pulled none of the sheet's atoms from its place and lies within 3.3 Å of the defect's axis, or else only where no other was found. A landing is the lowest such one that an atom dropped from that side relaxed into, which can lie within the sheet, or at which the proposed paths stopped at over 0.5 Å from the middle on that side, if the way from there has the same top. A barrier is the path's top over that landing, so it leaves out the energy to get away again afterwards. The binding energy is the free atom's and the empty sheet's, less that of the deepest minimum that counts, which needn't lie on the path. A height is over the sheet's middle plane, as that lies about the atom. The solid metal is fcc Au.", "empty_sheet": {"cell": "C66O2N2", "unstrained_lattice_constant_A": 2.455, "faces_are_alike": true, "widest_straight_channel_radius_to_the_nuclei_A": 1.89, "buckling_A": 0.01, "cell_moment_muB": {"r²SCAN+rVV10": 0.0, "HSE06+rVV10": 0.0, "rev-vdW-DF2": 0.0, "RPBE": 0.0}, "work_function_of_the_upper_face_eV": 4.34, "about": "This is the lowest form that was found from starts near the plain cut. One whose atoms have hopped to other sites could be lower.", "largest_move_as_the_opening_relaxed_A": 0.11}, "free_atom_moment_muB": {"r²SCAN+rVV10": 1.0, "HSE06+rVV10": 1.0, "rev-vdW-DF2": 1.0, "RPBE": 1.0}, "energies": {"barrier_from_above_eV": {"r²SCAN+rVV10": 0.88, "HSE06+rVV10": 0.88, "rev-vdW-DF2": 1.0, "RPBE": 1.52}, "binding_energy_eV": {"r²SCAN+rVV10": 0.88, "HSE06+rVV10": 0.61, "rev-vdW-DF2": 0.8, "RPBE": 0.21}, "top_over_the_free_atom_eV": {"r²SCAN+rVV10": 0.01, "HSE06+rVV10": 0.27, "rev-vdW-DF2": 0.2, "RPBE": 1.31}, "deepest_minimum_over_the_solid_metal_eV": {"r²SCAN+rVV10": 2.94}, "top_over_the_solid_metal_eV": {"r²SCAN+rVV10": 3.82}, "deepest_minimum_over_an_adatom_on_the_perfect_sheet_eV": {"r²SCAN+rVV10": -0.37, "HSE06+rVV10": -0.3, "rev-vdW-DF2": -0.43, "RPBE": -0.42}, "top_over_an_adatom_on_the_perfect_sheet_eV": {"r²SCAN+rVV10": 0.51, "HSE06+rVV10": 0.58, "rev-vdW-DF2": 0.58, "RPBE": 1.1}}, "agreement": {"barrier_from_above": "The 4 functionals span 0.64 eV (73% of r²SCAN+rVV10's value), and agree on the sign.", "binding_energy": "The 4 functionals span 0.67 eV (76% of r²SCAN+rVV10's value), and agree on the sign.", "top_over_the_free_atom": "The 4 functionals span 1.30 eV, and agree on the sign."}, "rates": {"about": "log₁₀ of the passages a second of an atom at the upper landing, by Arrhenius's law with an assumed, and not calculated, attempt frequency of 10¹³ per second. It leaves out getting away on the far side, and the atom's leaving by easier ways.", "at_100_C": {"r²SCAN+rVV10": 1.1, "HSE06+rVV10": 1.1, "rev-vdW-DF2": -0.5, "RPBE": -7.5, "spread_in_decades": 8.6}, "at_400_C": {"r²SCAN+rVV10": 6.4, "HSE06+rVV10": 6.4, "rev-vdW-DF2": 5.5, "RPBE": 1.6, "spread_in_decades": 4.8}}, "landing_from_above": {"height_A": 2.33, "nearest_neighbours_A": {"C": [2.12]}, "guest_hirshfeld_moment_muB": 0.21, "guest_bader_charge_e": -0.1, "largest_move_of_a_sheet_atom_A": 0.37, "cell_moment_muB": {"r²SCAN+rVV10": 1.0, "HSE06+rVV10": 1.0, "rev-vdW-DF2": 0.24, "RPBE": 0.54}, "work_function_of_the_upper_face_eV": 4.44}, "top_of_the_path": {"height_A": -0.0, "nearest_neighbours_A": {"N": [1.95, 1.95]}, "guest_hirshfeld_moment_muB": 0.0, "guest_bader_charge_e": 0.49, "largest_move_of_a_sheet_atom_A": 1.01, "cell_moment_muB": {"r²SCAN+rVV10": 0.0, "HSE06+rVV10": 0.0, "rev-vdW-DF2": 0.0, "RPBE": 0.0}, "work_function_of_the_upper_face_eV": 3.95, "energy_of_bending_the_sheet_alone_eV": 1.95}, "path": {"about": "From above to below, in r²SCAN+rVV10, without the finer mesh. Energies count from the landing from above, and the images' include the smearing's entropy.", "steps": [{"minimum_eV": 0.0, "height_A": 2.33, "nearest_neighbours_A": {"C": [2.12]}}, {"hop": "climbed", "top_eV": 0.43, "images_height_A": [2.33, 2.32, 2.42, 2.17, 1.84, 1.16], "images_eV": [0.0, 0.18, 0.43, 0.09, 0.1, 0.05], "images_cell_moment_muB": [1.0, 1.0, 1.0, 1.0, 1.0, 0.0]}, {"minimum_eV": 0.05, "height_A": 1.16, "nearest_neighbours_A": {"N": [2.1, 2.1]}}, {"hop": "climbed", "top_eV": 0.8, "images_height_A": [1.16, 1.05, -0.0, -0.81, -1.14, -1.16], "images_eV": [0.05, 0.28, 0.8, 0.51, 0.12, 0.05], "images_cell_moment_muB": [0, 0, 0, 0, 0, 0]}, {"minimum_eV": 0.05, "height_A": -1.16, "nearest_neighbours_A": {"N": [2.1, 2.1]}}, {"hop": "a copy of another by symmetry", "top_eV": 0.43, "images_height_A": [-1.16, -1.84, -2.17, -2.42, -2.32, -2.33], "images_eV": [0.05, 0.1, 0.09, 0.43, 0.18, 0.0], "images_cell_moment_muB": [0.0, 1.0, 1.0, 1.0, 1.0, 1.0]}, {"minimum_eV": 0.0, "height_A": -2.33, "nearest_neighbours_A": {"C": [2.12]}}], "crosses_this_far_from_the_axis_A": 0.0}, "structures": {"about": "Cartesian positions in Å, from r²SCAN+rVV10, of the guest and of 24 of the sheet's atoms about its way.", "cell": [[14.728, 0.0, 0.0], [-7.364, 12.755, 0.0], [0.0, 0.0, 14.0]], "empty": ["C -1.78 2.49 0.00", "O -0.57 1.84 0.00", "C -1.82 3.90 0.00", "C 1.82 -3.90 0.00", "O 0.57 -1.84 0.00", "C 1.78 -2.49 0.00", "N 1.84 0.41 0.00", "C 2.99 -0.27 0.00", "C 0.62 2.51 0.00", "C 1.84 1.75 0.00", "C 0.63 3.90 0.00", "C 2.97 -1.73 0.00", "C 4.28 0.38 0.00", "C 3.06 2.50 0.00", "C 4.29 1.79 0.00", "C -4.28 -0.38 0.00", "C -4.29 -1.79 0.00", "C -3.06 -2.50 0.00", "C -2.99 0.27 0.00", "N -1.84 -0.41 0.00", "C -2.97 1.73 0.00", "C -0.63 -3.90 0.00", "C -1.84 -1.75 0.00", "C -0.62 -2.51 0.00"], "landing_from_above": ["Au 0.55 2.43 2.48", "C -1.78 2.49 0.01", "O -0.58 1.85 -0.08", "C -1.82 3.90 0.05", "C 1.82 -3.90 -0.03", "O 0.58 -1.84 -0.05", "C 1.78 -2.49 -0.03", "N 1.85 0.41 0.08", "C 3.01 -0.28 0.02", "C 0.58 2.49 0.37", "C 1.86 1.73 0.15", "C 0.62 3.93 0.13", "C 2.98 -1.73 -0.02", "C 4.28 0.37 0.02", "C 3.07 2.49 0.10", "C 4.30 1.78 0.05", "C -4.27 -0.38 -0.04", "C -4.29 -1.79 -0.05", "C -3.06 -2.50 -0.06", "C -2.99 0.27 -0.04", "N -1.84 -0.41 -0.05", "C -2.98 1.73 -0.02", "C -0.63 -3.91 -0.04", "C -1.84 -1.75 -0.05", "C -0.61 -2.51 -0.05"], "top_of_the_path": ["Au 0.00 0.00 0.00", "C -1.80 2.55 0.47", "O -0.61 2.06 0.98", "C -1.83 3.94 0.34", "C 1.83 -3.94 -0.34", "O 0.61 -2.06 -0.98", "C 1.80 -2.55 -0.47", "N 1.88 0.47 0.27", "C 2.99 -0.28 0.04", "C 0.64 2.60 0.64", "C 1.85 1.83 0.45", "C 0.64 3.98 0.46", "C 2.94 -1.73 -0.21", "C 4.26 0.37 0.10", "C 3.08 2.53 0.33", "C 4.29 1.79 0.20", "C -4.26 -0.37 -0.10", "C -4.29 -1.79 -0.19", "C -3.08 -2.53 -0.32", "C -2.99 0.28 -0.04", "N -1.88 -0.47 -0.27", "C -2.94 1.73 0.21", "C -0.64 -3.98 -0.46", "C -1.85 -1.83 -0.45", "C -0.64 -2.60 -0.64"]}, "run_times": ["relaxation with r²SCAN+rVV10 in our DFT code (2 atoms): 4 s on 8 vCPUs (AMD EPYC).", "starting structures, relaxed by the learned potential PET-MAD-S 1.6 (70 atoms): 54 s on 4 vCPUs (AMD EPYC).", "r²SCAN+rVV10 relaxations in our DFT code, with searches for lower electronic states, 9 runs (70 to 71 atoms): 150 to 322 s each on 16 vCPUs (AMD EPYC).", "a search for resting places and paths, by the learned potential PET-MAD-S 1.6 (71 atoms): 1,310 s on 8 vCPUs (AMD EPYC).", "r²SCAN+rVV10 climbing elastic band in our DFT code, with a search for lower electronic states at its top, 2 runs (71 atoms): 388 to 1,915 s each on 16 vCPUs (Intel Xeon).", "single points in our DFT code, with searches for lower electronic states, by r²SCAN+rVV10, rev-vdW-DF2, RPBE, 6 runs (1 to 71 atoms): 37 to 1,029 s each on 16 vCPUs (AMD EPYC, Intel Xeon, Intel Xeon 6975P-C, Intel Xeon Platinum 8259CL).", "HSE06+rVV10 single point in our DFT code, started from r²SCAN+rVV10's, with searches for lower electronic states, 4 runs (1 to 71 atoms): 15 to 61 s each on one H200.", "single points in our DFT code, with searches for lower electronic states, by r²SCAN+rVV10 (70 atoms): 218 s on 16 vCPUs (Intel Xeon).", "r²SCAN+rVV10 relaxation of the solid metal in our DFT code (1 atoms): 9 s on 8 vCPUs (AMD EPYC)."]}